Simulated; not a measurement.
{"formula": "SrGe3S4", "space_group": "Pm", "property": "lattice thermal conductivity", "of": {"temperature_K": 300}, "method": {"name": "the phonons' Boltzmann equation with three-phonon, four-phonon and isotope scattering, and wave-like tunnelling between branches, on forces from r²SCAN", "program": "The DFT code, phono3py 4.13 and FourPhonon 1.3, with our own scripts for the force constants", "known_error": "In our test of r²SCAN near 300 K on 44 crystals that are bonded in three dimensions, it lay typically 13% above single crystals' measured values and 50% above polycrystals', and one in ten was off by a factor of 2."}, "notes": ["The crystal is taken as perfectly ordered, and any mixing of its elements on one kind of site, as in a solid solution, would usually lower the conductivity, and greatly if their masses differ widely.", "The conductivity is a mean over directions, for the perfect lattice as it is at 0 K, whether or not that survives to this temperature.", "The force constants were fitted to the forces in 178 randomly displaced supercells, with Born charges found by perturbation theory with r²SCAN.", "The strongest bonds set the cubic forces' share, which says little of a loosely held atom.", "The carriers' medians are weighted by the heat that each mode carries, and that of the free path needn't be the product of the other two. These medians follow whichever modes still carry the heat, so more scattering can raise them.", "The carriers' speed along a direction is only its part that way, and the figures that name no direction are of the mean.", "Branches are counted from the lowest at each wavevector.", "The phonons' mesh has 1,275 wavevectors, and a listed mode's share of the heat is that of all its equivalent wavevectors together. The modes nearest Γ also stand for the longer waves that the mesh misses, so their shares, and those of the lowest frequencies, depend on the mesh.", "Tunnelling between branches is in the conductivity, and is left out of the shares of the heat and of the medians.", "An element's sites are numbered in the order in which the structure lists them.", "Wavevectors q are in the reciprocal axes of the conventional cell."], "structure": {"cell": {"a": 4.3, "b": 3.817, "c": 10.921, "beta": 91.49}, "sites": [["Sr", "1a", 0, 0, 0], ["Ge", "1a", 0.1774, 0, 0.5161], ["Ge", "1b", 0.5338, 0.5, 0.7159], ["Ge", "1b", 0.7737, 0.5, 0.2359], ["S", "1a", 0.4273, 0, 0.2316], ["S", "1a", 0.9023, 0, 0.7154], ["S", "1b", 0.4946, 0.5, 0.9287], ["S", "1b", 0.8477, 0.5, 0.4481]], "relaxed_in": "r²SCAN", "starting_structure": "a calculated one from the Open Quantum Materials Database"}, "values": {"conductivity_W_per_m_K": 1.9, "conductivity_by_axis_W_per_m_K": {"a": 1.3, "b": 3.1, "c": 1.2}, "isotopically_pure_conductivity_W_per_m_K": 1.9, "conductivity_in_100_nm_grains_W_per_m_K": 1.6, "conductivity_by_axis_within_one_100_nm_grain_W_per_m_K": {"a": 1.0, "b": 2.7, "c": 0.91}, "frequency_below_which_heat_is_carried_in_100_nm_grains_cm-1": {"50%": 64, "90%": 149}, "percent_of_heat_by_the_lowest_three_branches_in_100_nm_grains": 53, "lattice_thermal_diffusivity_mm2_per_s": 1.1, "isochoric_heat_capacity_MJ_per_m3_K": 1.73, "heat_carriers": {"median_free_path_nm": 8.8, "median_speed_km_per_s": 1.9, "median_lifetime_ps": 4.9, "percent_of_heat_capacity_that_carries_half_the_heat": 2.2}, "heat_carriers_along_the_best_direction": {"median_speed_km_per_s": 1.5, "median_lifetime_ps": 3.9, "percent_of_heat_capacity_that_carries_half_the_heat": 3.0}, "heat_carriers_along_the_worst_direction": {"median_speed_km_per_s": 1.7, "median_lifetime_ps": 10, "percent_of_heat_capacity_that_carries_half_the_heat": 0.27}, "frequency_below_which_heat_is_carried_cm-1": {"50%": 53, "90%": 135}, "percent_of_heat_by_frequency_cm-1": {"0 to 25": 20, "25 to 50": 27, "50 to 75": 18, "75 to 100": 16, "100 to 125": 7, "125 to 150": 3, "150 to 175": 1, "175 to 200": 0, "200 to 225": 2, "over 225": 5}, "percent_of_heat_by_branch": {"1": 19, "2": 23, "3": 19, "4": 7, "5": 6, "6": 4, "7 to 24": 23}, "modes_that_carry_the_most_heat": [{"branch": 3, "at": "q = (1/15, 0, 0)", "equivalent_wavevectors": 2, "frequency_cm-1": 19, "speed_km_per_s": 3.6, "lifetime_ps": 52, "percent_of_heat": 2.6}, {"branch": 3, "at": "q = (1/15, 1/17, 0)", "equivalent_wavevectors": 4, "frequency_cm-1": 35, "speed_km_per_s": 4.2, "lifetime_ps": 17, "percent_of_heat": 2.0}, {"branch": 3, "at": "q = (0, 1/17, 0)", "equivalent_wavevectors": 2, "frequency_cm-1": 24, "speed_km_per_s": 4.2, "lifetime_ps": 30, "percent_of_heat": 1.9}, {"branch": 2, "at": "q = (0, 1/17, 0)", "equivalent_wavevectors": 2, "frequency_cm-1": 14, "speed_km_per_s": 3.0, "lifetime_ps": 52, "percent_of_heat": 1.7}, {"branch": 2, "at": "q = (0, 0, 1/5)", "equivalent_wavevectors": 2, "frequency_cm-1": 17, "speed_km_per_s": 2.8, "lifetime_ps": 48, "percent_of_heat": 1.7}, {"branch": 3, "at": "q = (0, 0, 1/5)", "equivalent_wavevectors": 2, "frequency_cm-1": 27, "speed_km_per_s": 4.1, "lifetime_ps": 16, "percent_of_heat": 1.3}, {"branch": 2, "at": "q = (0, 1/17, 1/5)", "equivalent_wavevectors": 4, "frequency_cm-1": 22, "speed_km_per_s": 2.7, "lifetime_ps": 22, "percent_of_heat": 1.1}, {"branch": 1, "at": "q = (0, 1/17, 1/5)", "equivalent_wavevectors": 4, "frequency_cm-1": 19, "speed_km_per_s": 2.7, "lifetime_ps": 20, "percent_of_heat": 1.1}], "heat_capacity_weighted_anharmonic_linewidth_percent_of_frequency": 3.0, "cubic_forces_at_classical_thermal_displacements_percent_of_harmonic": 20, "four_phonon_percent_of_heat_carrying_phonons_scattering": 12, "tunnelling_percent_of_conductivity": 9}, "ground_state": {"method": "r²SCAN", "program": "dft", "energy_above_hull_meV_per_atom": 103, "magnetic_order": "none"}, "notes_on_the_results": {"notes": ["The conductivity would be 14% higher without four-phonon scattering, and 4% lower in the relaxation-time approximation.", "Our own correction for the longest sound waves, which phono3py's mesh samples poorly, gives 9% of the conductivity.", "The grains' walls are taken to scatter every phonon. The conductivity in grains includes 0.17 W/(m K) of tunnelling, which was calculated again with the walls' scattering added to the modes' widths. The values by axis within one grain include tunnelling.", "Tunnelling isn't calculated again for the mean values without four-phonon scattering and with one isotope of each element, but is held at 0.17 W/(m K).", "By the fitted force constants, the lowest optical mode at Γ is 47 cm⁻¹, moving the atoms mostly along a, with 56% of its kinetic energy on Ge (39% on Ge3) and 35% on S (27% on S1); and the lowest mode of the waves that double the cell, at q = (0, 0, 1/2), is 29 cm⁻¹, moving the atoms mostly along a, with 48% of its kinetic energy on Ge (26% on Ge2 and 22% on Ge1), 27% on S (11% on S2) and 25% on Sr. Under 40 cm⁻¹ the fit can be off by tens of cm⁻¹, and can hide a weak instability. A mode can be low because its atoms are heavy, so these shares needn't show which atom is held most loosely.", "A separate calculation of its harmonic spectrum, by frozen waves, found no imaginary mode at its own wavevectors.", "The remaining notes are on the crystal's structure and ground state.", "At its size, the gap in r²SCAN is typically 20 to 40% too narrow, by our tests, and can be under half the real one."]}, "run_times": {"this_property": ["Drawing of randomly displaced supercells: 1 s on 4 vCPUs (AMD EPYC).", "r²SCAN single point, 84 runs: from 5 s (40 atoms, 2×2×2 k-mesh) to 13 s (40 atoms, 12 k-points) on 16 vCPUs (AMD EPYC), summing to 13 min.", "r²SCAN single point, 98 runs: from 12 s (24 atoms, 12 k-points) to 26 s (32 atoms, 12 k-points) on 4 vCPUs (AMD EPYC), summing to 29 min.", "r²SCAN DFPT permittivity and Born charges with their ground state (8 atoms, 120 k-points, 360-point k-mesh for the density and further k-points of its own for the field's response): 70 s on 16 vCPUs (AMD EPYC).", "phono3py and FourPhonon, phonon Boltzmann transport with three-phonon scattering and randomly sampled four-phonon processes, after a fit of force constants to given forces (8 atoms, 1,275 three-phonon q-points): 5.2 min on 16 vCPUs (Intel Xeon).", "Together these used 7.2 vCPU-hours."]}}